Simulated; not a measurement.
{"formula": "CaMg7Ag5", "space_group": "Imm2", "property": "relaxed structure and formation energy", "method": {"name": "r²SCAN", "program": "dft", "known_error": "On alloys and other crystals with few anions or none in our tests, it missed measured formation enthalpies by 0.05 eV per atom and volumes by 1.5% on average. Its competing phases and elements may have used any of our builds. Put on one zero, their energies agreed within 0.13 meV per atom in nine of ten, but about one magnetic run in fifty ended in another state."}, "notes": ["A learned potential took the relaxation's first steps, and DFT finished it. No distortion of lower symmetry was looked for, except any that an order of spins or orbitals brings, so the crystal may be unstable against one.", "The hull is built from a list of measured and predicted phases of these elements, in the same method. Most of those were relaxed by a learned potential and then loosely by DFT, which in a few left the potential's cell as it was.", "In our tests the cohesive energies of 22 transition metals missed by 0.4 eV per atom on average, and a compound carries its elements' errors in proportion.", "The states at the Fermi level are averaged over about 0.1 eV.", "A label such as Mg1 counts that element's sites, in the structure's order.", "The formation energy is relative to fcc Ca, hcp Mg and fcc Ag.", "Our list of phases has no other structure of this formula, so none was compared."], "structure": {"cell": {"a": 5.62, "b": 9.811, "c": 9.698}, "sites": [["Ca", "2a", 0, 0, 0], ["Mg", "2a", 0, 0, 0.3368], ["Mg", "2a", 0, 0, 0.6486], ["Mg", "2b", 0, 0.5, 0.2716], ["Mg", "4d", 0, 0.2928, 0.5021], ["Mg", "4d", 0, 0.3467, 0.986], ["Ag", "2b", 0, 0.5, 0.7143], ["Ag", "8e", 0.2486, 0.2545, 0.2471]], "relaxed_in": "r²SCAN", "before_relaxation": {"source": "a calculated one from the Alexandria database", "space_group": "Imm2", "cell": {"a": 5.679, "b": 9.87, "c": 9.758}, "sites": [["Ca", "2a", 0, 0, 0], ["Mg", "2a", 0, 0, 0.3372], ["Mg", "2a", 0, 0, 0.6502], ["Mg", "2b", 0, 0.5, 0.2725], ["Mg", "4d", 0, 0.2938, 0.5032], ["Mg", "4d", 0, 0.3459, 0.9872], ["Ag", "2b", 0, 0.5, 0.7157], ["Ag", "8e", 0.2486, 0.2555, 0.2483]]}}, "values": {"formation_energy_eV_per_atom": -0.17, "energy_above_hull_meV_per_atom": 30, "cohesive_energy_eV_per_atom": 2.36, "band_gap_eV": 0.0, "states_at_fermi_level_per_eV_per_atom": 0.37, "unenhanced_sommerfeld_coefficient_mJ_per_K2_per_mol_of_atoms": 0.86, "density_g_per_cm3": 4.66, "volume_Å3_per_atom": 20.56, "magnetic_order": "none", "dimensions_of_bonding": 3, "is_polar": true, "nearest_neighbours_Å": {"Ag–Ag": 2.79, "Mg–Ag": 2.79, "Ca–Mg": 3.27}, "neighbours": {"Ca": "10 Mg at 3.27 to 3.58 Å and 10 Ag (2 at 3.49, 4 at 3.72 and 4 at 3.73 Å)", "Mg1": "6 Ag (4 at 2.99 and 2 at 3.05 Å), 7 Mg (1 at 3.02, 2 at 3.29 and 4 at 3.50 Å) and 1 Ca at 3.27 Å", "Mg2": "4 Ag at 2.95 Å, 9 Mg at 3.02 to 3.56 Å and 1 Ca at 3.41 Å", "Mg3": "4 Ag at 2.79 Å, 6 Mg (2 at 3.02, 2 at 3.05 and 2 at 3.15 Å) and 2 Ca at 3.58 Å [distorted icosahedron]", "Mg4": "5 Ag (2 at 2.80, 2 at 2.87 and 1 at 2.89 Å), 5 Mg at 3.02 to 3.29 Å and 2 Ca at 3.47 Å [distorted icosahedron]", "Mg5": "5 Ag (2 at 2.89 and 3 at 3.03 Å), 8 Mg at 3.01 to 3.56 Å and 1 Ca at 3.40 Å", "Ag1": "4 Ag at 2.89 Å, 6 Mg (2 at 2.89, 2 at 3.03 and 2 at 3.05 Å) and 2 Ca at 3.49 Å [distorted icosahedron]", "Ag2": "3 Ag (1 at 2.79, 1 at 2.83 and 1 at 2.89 Å), 7 Mg at 2.79 to 3.03 Å and 2 Ca at 3.72 and 3.73 Å [icosahedron]"}, "lowest_mixture_of_other_formulas": [{"formula": "Mg2Ag", "space_group": "Fd-3m", "share_of_atoms": 0.462, "formation_energy_eV_per_atom": -0.16, "structure_is_from": "Alexandria"}, {"formula": "MgAg", "space_group": "Pm-3m", "share_of_atoms": 0.308, "formation_energy_eV_per_atom": -0.211, "structure_is_from": "the Materials Project"}, {"formula": "CaMgAg", "space_group": "Pnma", "share_of_atoms": 0.231, "formation_energy_eV_per_atom": -0.267, "structure_is_from": "OQMD"}], "energy_above_that_mixture_meV_per_atom": 30}, "notes_on_the_results": {"notes": ["No lower state came from starting with parallel spins."]}, "run_times": {"relaxation_and_ground_state": ["The learned potential PET-MAD, first guess at the structure, which DFT may not use (13 atoms): 15 s on 4 vCPUs (AMD EPYC).", "r²SCAN single point, 2 runs (13 atoms): 20 s (144 k-points, light settings) and 24 s (32 k-points, spin-polarised) on 4 vCPUs (AMD EPYC).", "r²SCAN single point, 3 runs (13 atoms): from 11 s (144 k-points, spin-polarised, light settings) to 16 s (375 k-points) on 16 vCPUs (AMD EPYC), summing to 40 s.", "r²SCAN relaxation, 2 runs (13 atoms, 4 steps): 17 s (160 k-points) and 24 s (375 k-points) on 16 vCPUs (AMD EPYC).", "r²SCAN single point with band energies (13 atoms, 160 k-points, bands at 136 k-points): 23 s on 16 vCPUs (AMD EPYC).", "Together these used 32 vCPU-minutes."]}}